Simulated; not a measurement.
{"material": "amorphous SiO₂/largely crystalline HfO₂ with an oxide layer of Pr, at 10.9×10¹⁴ cations/cm²", "family": "thinner and thicker dipole layers between amorphous silica and largely crystalline hafnia", "design": {"dopant": "Pr", "codopant": null, "share": 50, "cations": 12}, "added_cations_1e14_per_cm2": {"Pr": 10.88}, "method": "Learned potentials made this structure. NEP89 quenched the two films, and PET-MAD relaxed them, and then, with every mass set to 25 u, melted the middle of the stack at 5000 K, held it at 3200 K for 4.5 ps, cooled it to 1400 K in 9 ps and then to 100 K, and relaxed it. r²SCAN in our DFT code at 500 eV (PAW, Γ point, dipole correction) then relaxed it for up to 12 steps, towards 0.12 eV/Å. Atoms tagged 0 stayed where the potentials put them, and those tagged 2 moved as one body. The undoped stacks' and crystalline oxides' values were calculated beforehand in our DFT code, with the same PAW files. A threshold shift is the vacuum step of a blank, which is the same stack with a layer of HfO₂, less this stack's. The learned potential is poor for open 4f shells, so it melted La in place of Pr, and only the DFT relaxation tells the two apart. There Pr is trivalent, with its 4f electrons held in the core, so their levels are left out of the gap. The blank's layer has as many cations as this one. What HSE06 adds to the blank is taken from a blank with eight. No cell was tested for whether bonds still join the silica to the hafnia.", "check_against_measurements": "At this dose the method failed its check. With La, Al and Y, mean shifts from the blank were 0.37 V off, where predicting no shift gives 0.29, though the three came out in the measured order. From the stack with no layer, which wasn't the check's zero, they were 0.20 V off. The measured values were interpolated or scaled from other doses, and the other elements and quantities are unchecked at this one. No measured shift was compared for Pr.", "limits": "There is no silicon channel, gate metal or fixed charge, and the layer was put at the interface by hand. The potentials have no explicit long-range electrostatics. PET-MAD's energies favour large dipoles more than r²SCAN's do, so it probably exaggerates differences between layers. The slab's free faces can set its gap. The melt's height is fixed by an assumed volume for each oxide, which the added thickness mostly repeats.", "note": "This is one small glass. Its step scatters from glass to glass by 0.6 to 1.2 V, depending on the layer, so only the mean of many is a prediction. A state's shares are as our DFT code divides it among the atoms, and another division would give other shares.", "caution": "Some of these results are doubtful; see the notes after them.", "zero_of_the_shifts": "The blank only adds HfO₂ to HfO₂, which should shift nothing, yet its vacuum step lies 0.41 ± 0.05 V from that of the stack with no layer, for an unknown cause. So the zero of these shifts is unsure by about that much, and those from the blank were mostly more negative than the measured ones.", "threshold_shift_of_all_cells_V": {"mean": -0.858, "standard_error": 0.08, "cells": 127, "mean_from_the_stack_with_no_layer": -0.445}, "r2SCAN": {"vacuum_step_hafnia_less_silica_eV": -1.812, "slab_gap_eV": 3.502, "highest_filled_state_shares": {"Si": 0.0, "O": 0.94, "Hf": 0.02, "Pr": 0.04}, "lowest_empty_state_shares": {"Si": 0.0, "O": 0.43, "Hf": 0.56, "Pr": 0.01}, "threshold_shift_V": 0.154, "largest_force_left_eV_per_angstrom": 0.444, "dopants": {"Pr": {"effective_coordination_number": 5.58, "oxygen_bond_angstrom": 2.416, "share_of_its_oxygens_on_Si": 0.43, "share_of_its_oxygens_on_Hf": 0.6}}, "Si_O_Si_bridges": 40, "oxygens_on_one_Si": 17, "O_O_bonds": 0}, "structure_from_the_learned_potentials": {"cell_angstrom": [10.5, 10.5, 31.0], "elements": "Si O Si Si Si O O O O Si O O Si O O O O O Si O O Si O O Si Si O Si O Si O O O O Si O O Si O Si O O O Si Si O Si Si Si O Si O O O Si O O O O O O O O Si O O O O O Si O O Hf O Hf O O O O O O Hf O O O Hf Hf O Hf O O Hf Hf Hf O O Hf O Hf O O Hf Hf Hf O Hf O O O Hf O O Hf Hf Hf O O O O O O Hf O O Hf O O O O O O O O O O Hf O O Hf Hf O O O O O O O Pr O O Pr O Pr O O O Pr Pr Pr Pr Pr O O O O O Pr O Pr O O Pr O Pr", "tags": "000010011100010000011100110110011101101110000110110000111001101111001000221212122212212122222111211121122122221122122121122111222221111112111111111111111111111111111111111111", "positions_angstrom": [[8.664, 9.329, 6.332], [10.185, 8.838, 6.271], [7.684, 6.596, 6.185], [7.259, 2.282, 8.61], [8.284, 7.272, 11.697], [2.057, 10.131, 6.253], [5.978, 1.662, 7.817], [2.401, 5.585, 11.486], [7.172, 6.425, 12.485], [2.653, 2.306, 9.238], [9.453, 3.037, 5.338], [3.985, 9.291, 7.728], [4.941, 5.082, 6.358], [10.344, 9.36, 10.61], [10.035, 4.465, 7.587], [1.264, 8.725, 8.316], [8.048, 9.364, 7.852], [1.68, 3.224, 8.384], [7.469, 8.053, 8.651], [8.467, 2.991, 13.327], [2.305, 9.288, 10.774], [0.661, 8.429, 14.851], [6.226, 5.941, 5.842], [8.746, 0.332, 5.721], [5.14, 4.363, 9.312], [3.677, 6.411, 10.938], [8.416, 2.32, 7.495], [9.802, 2.462, 16.934], [4.063, 3.126, 9.611], [5.539, 1.998, 6.271], [4.389, 0.881, 6.0], [0.961, 7.032, 10.251], [3.595, 7.273, 9.537], [7.989, 1.754, 9.943], [3.386, 0.126, 7.042], [1.985, 1.934, 10.648], [0.301, 4.647, 10.008], [2.026, 5.938, 6.205], [7.243, 5.006, 16.301], [3.727, 9.172, 11.535], [6.619, 3.731, 9.186], [6.88, 1.986, 5.348], [7.811, 8.13, 5.583], [4.512, 8.522, 9.029], [0.859, 4.606, 8.501], [9.653, 6.401, 11.723], [5.717, 4.748, 16.8], [1.22, 8.806, 6.695], [0.637, 5.709, 11.266], [4.886, 5.315, 10.638], [9.922, 4.499, 5.958], [8.8, 5.603, 5.562], [1.813, 5.718, 7.806], [5.887, 7.891, 8.51], [10.017, 9.457, 12.206], [4.715, 4.969, 15.535], [7.884, 7.803, 10.186], [4.932, 5.23, 7.961], [3.539, 5.602, 5.739], [0.579, 8.712, 13.226], [3.896, 10.223, 12.727], [0.9, 5.006, 5.442], [4.78, 9.496, 10.312], [1.104, 8.572, 9.928], [4.214, 8.18, 17.217], [8.593, 8.7, 12.492], [4.967, 3.49, 6.047], [1.839, 7.519, 5.952], [2.14, 8.954, 15.394], [8.409, 1.913, 5.924], [7.998, 6.759, 7.799], [3.024, 1.074, 8.286], [6.245, 5.371, 24.136], [7.356, 3.621, 23.846], [7.294, 7.181, 21.373], [10.078, 0.118, 23.648], [2.566, 3.489, 19.899], [7.687, 1.872, 25.66], [0.612, 6.866, 15.34], [4.878, 1.868, 25.612], [10.077, 3.614, 23.644], [3.58, 0.118, 25.235], [3.931, 0.909, 15.823], [2.108, 0.117, 23.843], [7.358, 0.123, 23.847], [1.438, 3.777, 18.301], [0.993, 1.868, 24.125], [6.253, 1.755, 22.077], [0.995, 8.868, 24.128], [2.436, 8.869, 25.658], [2.435, 1.871, 25.651], [8.832, 3.618, 25.233], [0.994, 5.367, 24.126], [10.28, 3.706, 21.454], [8.73, 2.398, 21.658], [4.615, 7.154, 20.199], [6.245, 8.872, 24.134], [3.482, 5.318, 21.682], [10.491, 7.087, 21.064], [7.287, 0.185, 20.268], [4.829, 0.121, 23.652], [3.102, 7.367, 21.753], [4.045, 5.252, 19.636], [8.832, 0.12, 25.235], [7.689, 5.369, 25.662], [4.028, 2.9, 15.401], [10.13, 1.869, 25.605], [4.879, 5.37, 25.611], [2.107, 7.118, 23.844], [6.242, 1.871, 24.136], [0.428, 4.49, 12.465], [3.641, 9.242, 21.656], [3.581, 7.117, 25.236], [3.578, 3.618, 25.235], [5.199, 0.029, 21.414], [10.075, 7.117, 23.644], [4.878, 8.868, 25.608], [0.8, 5.377, 22.05], [2.436, 5.368, 25.657], [6.321, 8.877, 22.056], [2.645, 5.406, 18.149], [8.834, 7.118, 25.236], [7.688, 8.874, 25.662], [1.192, 2.316, 21.928], [3.24, 3.265, 21.799], [6.847, 9.577, 17.704], [4.827, 7.118, 23.651], [10.13, 5.366, 25.601], [4.827, 3.618, 23.653], [2.108, 3.62, 23.84], [10.13, 8.863, 25.604], [2.553, 2.912, 13.953], [1.131, 8.576, 22.031], [1.926, 7.107, 20.179], [8.819, 5.72, 21.098], [8.622, 0.323, 21.698], [8.908, 8.469, 21.379], [7.357, 7.122, 23.852], [5.465, 8.451, 18.663], [6.874, 3.546, 21.279], [5.404, 3.13, 17.045], [6.496, 10.378, 14.732], [6.423, 5.402, 22.021], [10.054, 7.288, 19.016], [1.457, 9.722, 18.386], [10.03, 0.181, 20.421], [4.992, 3.594, 20.505], [0.776, 4.298, 14.629], [0.372, 1.92, 18.059], [3.665, 1.374, 21.457], [6.908, 4.582, 13.793], [10.408, 4.263, 19.566], [9.656, 2.543, 11.342], [2.316, 3.154, 16.576], [9.852, 0.515, 12.592], [4.02, 7.613, 12.04], [1.848, 0.002, 20.599], [8.458, 0.718, 14.555], [1.884, 7.579, 17.635], [8.481, 5.36, 18.47], [3.708, 2.081, 12.212], [7.455, 3.485, 19.422], [10.062, 4.097, 16.975], [7.219, 7.47, 19.4], [10.406, 2.047, 15.471], [5.254, 2.898, 13.742], [6.362, 1.385, 18.264], [5.525, 5.518, 18.22], [1.657, 0.561, 16.427], [10.131, 9.459, 15.641], [8.372, 1.735, 17.05], [4.691, 9.329, 14.974], [4.794, 10.201, 19.431], [8.984, 9.328, 18.714]]}, "structure_after_r2SCAN": {"cell_angstrom": [10.5, 10.5, 31.0], "elements": "Si O Si Si Si O O O O Si O O Si O O O O O Si O O Si O O Si Si O Si O Si O O O O Si O O Si O Si O O O Si Si O Si Si Si O Si O O O Si O O O O O O O O Si O O O O O Si O O Hf O Hf O O O O O O Hf O O O Hf Hf O Hf O O Hf Hf Hf O O Hf O Hf O O Hf Hf Hf O Hf O O O Hf O O Hf Hf Hf O O O O O O Hf O O Hf O O O O O O O O O O Hf O O Hf Hf O O O O O O O Pr O O Pr O Pr O O O Pr Pr Pr Pr Pr O O O O O Pr O Pr O O Pr O Pr", "tags": "000010011100010000011100110110011101101110000110110000111001101111001000221212122212212122222111211121122122221122122121122111222221111112111111111111111111111111111111111111", "positions_angstrom": [[8.664, 9.329, 6.332], [10.185, 8.838, 6.271], [7.684, 6.596, 6.185], [7.259, 2.282, 8.61], [8.308, 7.454, 11.694], [2.057, 10.131, 6.253], [5.978, 1.662, 7.817], [2.38, 5.659, 11.562], [7.15, 6.695, 12.472], [2.644, 2.3, 9.236], [9.453, 3.037, 5.338], [3.985, 9.291, 7.728], [4.941, 5.082, 6.358], [10.374, 9.416, 10.509], [10.035, 4.465, 7.587], [1.264, 8.725, 8.316], [8.048, 9.364, 7.852], [1.68, 3.224, 8.384], [7.469, 8.053, 8.651], [8.504, 2.941, 13.06], [2.341, 9.301, 10.787], [0.968, 8.662, 14.676], [6.226, 5.941, 5.842], [8.746, 0.332, 5.721], [5.126, 4.366, 9.304], [3.677, 6.428, 10.96], [8.416, 2.32, 7.495], [10.127, 2.768, 16.6], [4.062, 3.118, 9.598], [5.539, 1.998, 6.271], [4.389, 0.881, 6.0], [0.96, 7.059, 10.242], [3.594, 7.276, 9.547], [8.003, 1.773, 9.933], [3.386, 0.126, 7.042], [1.976, 1.951, 10.64], [0.303, 4.694, 10.002], [2.026, 5.938, 6.205], [7.576, 5.218, 15.962], [3.776, 9.182, 11.524], [6.603, 3.732, 9.19], [6.88, 1.986, 5.348], [7.811, 8.13, 5.583], [4.512, 8.522, 9.029], [0.859, 4.606, 8.501], [9.634, 6.516, 11.731], [6.04, 5.016, 16.47], [1.22, 8.806, 6.695], [0.599, 5.771, 11.264], [4.865, 5.304, 10.642], [9.922, 4.499, 5.958], [8.8, 5.603, 5.562], [1.813, 5.718, 7.806], [5.887, 7.891, 8.51], [10.135, 9.557, 12.107], [5.122, 5.145, 15.108], [7.92, 7.909, 10.174], [4.932, 5.23, 7.961], [3.539, 5.602, 5.739], [0.718, 8.78, 13.066], [4.064, 10.265, 12.673], [0.9, 5.006, 5.442], [4.81, 9.507, 10.291], [1.144, 8.593, 9.915], [4.563, 8.367, 16.769], [8.678, 8.892, 12.462], [4.967, 3.49, 6.047], [1.839, 7.519, 5.952], [2.457, 9.265, 15.086], [8.409, 1.913, 5.924], [7.998, 6.759, 7.799], [3.024, 1.074, 8.286], [6.674, 5.687, 23.668], [7.785, 3.937, 23.378], [7.738, 7.477, 20.952], [10.507, 0.435, 23.18], [2.917, 3.855, 19.497], [8.116, 2.188, 25.192], [1.009, 7.117, 15.224], [5.307, 2.184, 25.144], [10.506, 3.93, 23.176], [4.009, 0.434, 24.767], [4.239, 1.171, 15.773], [2.537, 0.434, 23.375], [7.787, 0.439, 23.378], [1.804, 4.122, 17.916], [1.422, 2.184, 23.657], [6.721, 1.985, 21.577], [1.424, 9.184, 23.659], [2.865, 9.185, 25.189], [2.864, 2.187, 25.183], [9.261, 3.934, 24.765], [1.424, 5.683, 23.658], [10.668, 4.014, 21.001], [9.117, 2.744, 21.179], [5.136, 7.418, 19.887], [6.674, 9.188, 23.666], [3.878, 5.613, 21.319], [10.927, 7.372, 20.594], [7.684, 0.511, 19.618], [5.258, 0.437, 23.184], [3.56, 7.682, 21.354], [4.346, 5.601, 19.243], [9.261, 0.437, 24.766], [8.118, 5.685, 25.194], [4.363, 3.129, 15.111], [10.559, 2.185, 25.136], [5.308, 5.686, 25.142], [2.536, 7.434, 23.376], [6.671, 2.188, 23.667], [0.348, 4.556, 12.425], [4.073, 9.56, 21.215], [4.01, 7.433, 24.768], [4.007, 3.934, 24.767], [5.596, 0.312, 20.833], [10.504, 7.433, 23.176], [5.308, 9.184, 25.139], [1.223, 5.674, 21.605], [2.864, 5.684, 25.188], [6.837, 9.276, 21.583], [3.006, 5.706, 17.662], [9.264, 7.435, 24.767], [8.118, 9.191, 25.193], [1.6, 2.612, 21.472], [3.654, 3.569, 21.355], [7.282, 9.508, 17.173], [5.256, 7.435, 23.183], [10.559, 5.682, 25.133], [5.256, 3.935, 23.184], [2.536, 3.936, 23.371], [10.56, 9.18, 25.135], [2.84, 3.008, 13.718], [1.588, 8.851, 21.548], [2.474, 7.297, 19.733], [9.278, 6.068, 20.705], [8.852, 0.674, 21.177], [9.356, 8.76, 20.886], [7.786, 7.438, 23.383], [5.917, 8.484, 18.182], [7.243, 3.855, 20.774], [5.671, 3.444, 16.813], [6.707, 11.064, 15.111], [6.873, 5.697, 21.585], [10.553, 7.605, 18.57], [1.827, 10.099, 18.058], [10.375, 0.518, 20.031], [5.348, 3.966, 20.063], [1.225, 4.598, 14.432], [0.711, 2.264, 17.721], [4.104, 1.694, 20.881], [7.125, 4.726, 13.573], [10.795, 4.673, 19.143], [9.829, 2.559, 11.214], [2.642, 3.428, 16.208], [10.115, 0.615, 12.477], [4.053, 7.635, 12.038], [2.187, 0.337, 20.248], [8.756, 1.028, 14.378], [2.245, 7.917, 17.315], [8.903, 5.741, 18.031], [3.905, 2.068, 12.009], [7.873, 4.003, 18.993], [10.392, 4.404, 16.56], [7.707, 7.655, 18.982], [10.704, 2.331, 15.126], [5.475, 3.051, 13.39], [6.53, 1.305, 17.402], [5.802, 5.976, 17.766], [1.941, 0.893, 16.108], [10.467, 9.682, 15.522], [8.731, 1.977, 16.738], [5.001, 9.618, 14.868], [5.254, 10.273, 18.895], [9.423, 9.643, 18.288]]}, "notes_on_the_results": {"known_limit": "Where our DFT code holds a lanthanide's 4f shell in the core, it uses pslibrary's PAW files with an added f projector. That projector was set by agreement with VASP, so a repeat in VASP isn't wholly independent. "}, "run_times": ["melt and quench of 2 cells with the learned potential PET-MAD, 64 runs (174 atoms): 2,315 to 6,805 s each on 4 vCPUs (AMD EPYC, Intel Xeon).", "r²SCAN relaxation in our DFT code, 128 runs (174 atoms): 188 to 1,014 s each on 16 vCPUs (AMD EPYC, Intel Xeon).", "HSE06 single point in our DFT code, 4 runs (174 atoms): 614 to 946 s each on 16 vCPUs (AMD EPYC, Intel Xeon)."]}